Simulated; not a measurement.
{"formula": "NaDyPd6O8", "space_group": "Pm-3", "property": "electronic permittivity and Born charges", "method": {"name": "HSE06 perturbation theory, with the ions held, on the structure from r²SCAN", "program": "our DFT code", "known_error": "In our tests of HSE06 on 19 crystals without moments, the electronic permittivity was typically 2% from the measured one, and at worst 35% too low, but no tested crystal had 4f in the core."}, "notes": ["HSE06, or a U, can also open a gap in a crystal that is really a metal, and an insulator's response then doesn't apply to it.", "The structure's stability wasn't tested in HSE06.", "The remaining notes are on the crystal's structure and ground state.", "Dy is calculated as trivalent, with its 4f electrons held in the core, so their moment and levels are left out. Its PAW file is pslibrary's, regenerated with an added f projector that was set by agreement with VASP."], "caution": "Some of these results are doubtful; see the notes after them.", "values": {"electronic_permittivity": null, "refractive_index": null, "principal_refractive_indices": null, "birefringence": null, "reflectance_below_the_gap": null, "electronic_polarisability_Å3_per_formula_unit": null, "electronic_permittivity_tensor": null, "born_charges_e": null}, "structure": {"cell": {"a": 5.752}, "sites": [["Na", "1a", 0, 0, 0], ["Dy", "1b", 0.5, 0.5, 0.5], ["Pd", "6f", 0.2492, 0, 0.5], ["O", "8i", 0.2589, 0.2589, 0.2589]], "relaxed_in": "r²SCAN", "starting_structure": "a calculated one from the Open Quantum Materials Database"}, "ground_state": {"method": "r²SCAN", "program": "our DFT code", "energy_above_hull_meV_per_atom": 0, "magnetic_order_without_4f_moments": "none"}, "notes_on_the_results": {"notes": ["The numbers that follow are only as calculated, and are too unsure to count as results. The response to a field didn't converge with the k-points of our usual mesh, and no finer one was run.", "Electronic permittivity ε∞, with the ions held: 8.26. Well below the gap and above the vibrations, the mean gives a refractive index of 2.873.", "Born charges in e, as means over directions: Na +1.25, Dy +4.20, Pd +1.52 (principal values −0.30, +2.05 and +2.80), O −1.82 (principal values −2.21, −2.21 and −1.03).", "The crystal has no gap in r²SCAN, and a separate run found one of 0.47 eV in HSE06.", "Where the gap without exact exchange is narrow or closed, as it is here, HSE06's electronic permittivity can be far off.", "The remaining notes are on the crystal's structure and ground state.", "The ground state's bands, in r²SCAN, touch or overlap only slightly, and that functional can close a real gap."]}, "run_times": {"this_property": ["Our DFT code, HSE06 single point (16 atoms, 54 k-points): 46 s on 16 vCPUs (AMD EPYC).", "Our DFT code, HSE06 DFPT permittivity and Born charges with their ground state (16 atoms, 54 k-points): 6.8 min on 16 vCPUs (AMD EPYC).", "Together these used 2.0 vCPU-hours."]}}